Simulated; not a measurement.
{"formula": "NiPtCuIn", "space_group": "F-43m", "property": "optical response and colour of a metal", "method": {"name": "r²SCAN", "program": "dft", "known_error": "In our tests on 21 metals, its reflectance near 633 nm missed the measured one by 4 percentage points in the median, but by 19 to 28 in copper, TiN and AuAl₂, and in an earlier test by 38 in VN."}, "notes": ["The spectrum is that of independent particles, without local fields or spin–orbit coupling. The free electrons' damping isn't calculated, but taken as 0.1 eV. The transitions between bands are smeared by 0.1 eV, and their lifetimes, which would smooth peaks and dips, are left out.", "A reflectance is a flat surface's at normal incidence, and the colour is that of its mirror reflection in daylight. They and ε are means over polarisations. The film is free-standing and has that mean ε, and the sunlight is AM1.5G. The sphere is far smaller than the wavelength, and a value for a range is a mean over photon energy. The dip is the lowest clear local minimum from 390 to 750 nm, and its place is only rough.", "r²SCAN puts the filled d bands of Cu too high, so any transitions from them begin too low, in a true metal by some tenths of an eV.", "The lowest plasmon is taken as the first energy at which ε₁ rises through zero with an ε₂ under 2, or under 5 if that zero is sharp. The strongest peak of energy loss can lie far higher. Over 8 eV ε₁ often grazes zero, so the plasmon can be many eV wide, and another zero could have counted. Its energy hasn't been tested against measurement."], "values": {"unscreened_plasma_energy_of_free_electrons_eV": 6.28, "lowest_plasmon_eV": 13.02, "interband_onset_eV": null, "reflectance_percent": {"450 nm": 51, "550 nm": 59, "633 nm": 59, "650 nm": 59}, "permittivity_at_633_nm": {"ε1": -5.8, "ε2": 19}, "dip_in_reflectance": {"wavelength_nm": 750, "reflectance_percent": 55}, "interband_ε2": {"0.5 eV": 30, "0.75 eV": 15, "1 eV": 18, "1.25 eV": 18, "1.5 eV": 14, "2 eV": 17, "3 eV": 8.4, "5 eV": 5.6}, "plasmonic_quality_−ε1/ε2_at_633_nm": 0.32, "colour_CIELAB": {"L*": 81, "a*": -1, "b*": 7, "C*": 7}, "sunlight_absorbed_by_an_opaque_piece_percent": 36, "daylight_through_a_10_nm_film_percent": 29, "absorption_of_a_small_sphere_in_water_um2_per_um3": {"400 to 700 nm": 23, "700 to 1350 nm": 6.6}, "mean_interband_ε2_from_800_to_2500_nm": 17}, "structure": {"cell": {"a": 6.129}, "sites": [["Ni", "4a", 0, 0, 0], ["Pt", "4b", 0.5, 0.5, 0.5], ["Cu", "4c", 0.25, 0.25, 0.25], ["In", "4d", 0.75, 0.75, 0.75]], "relaxed_in": "r²SCAN", "starting_structure": "a calculated one from the Open Quantum Materials Database"}, "ground_state": {"method": "r²SCAN", "program": "dft", "energy_above_hull_meV_per_atom": 110, "magnetic_order": "none"}, "notes_on_the_results": {"notes": ["The mean ε₁ first rises through zero at 3.51 eV, but with an ε₂ of 7.0 that is too damped to count as a plasmon. The lowest zero that is sharp, or has little loss, is the plasmon at 13.02 eV.", "Up to 8 eV, the mean ε₂ of the transitions between bands has local peaks of 19 at 1.8 eV and 7.4 at 5.7 eV. It is already over 1 at 0.3 eV, the lowest energy that is looked at, so no onset is given. A clear window, in which it stays under 1 just above the plasmon, is looked for only where the plasmon lies under 5 eV.", "The absorption of a small sphere of it in water has no strong, clear peak between 0.5 and 5 eV, but rises to 59 μm² per μm³ by 5 eV. The sphere's plasmon needs ε₁ near −3.5 and a small ε₂."]}, "run_times": {"this_property": ["r²SCAN single point with independent-particle optics (4 atoms, 1,024 k-points, 65 bands, k·p interpolation between the k-points): 28 s on 4 vCPUs (AMD EPYC)."]}}